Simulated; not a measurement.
{"material": "amorphous Si₇₃Al₂₇ oxide", "nominal_atomic_percent": {"Al": 9.42, "O": 65.1, "Si": 25.48}, "how_its_cells_were_made": "The learned potential PET-MAD-S 1.6 cooled 6 melts of about 102 atoms (starting temperature 4300 to 4500 K) at 94 to 99 K/ps, with its pressure corrected to DFT's, to 45% of their starting temperature, and then to 300 K in a few ps. VASP, in r²SCAN+rVV10 without spin, then relaxed each glass's atoms and volume at 0 K. Springs kept the hot anions from pairing. So fast a quench leaves more disorder than a real glass has, and the composition may really crystallise or unmix.", "cell": "Number 4 of 6. One cell's values scatter about the glass's.", "atoms_in_the_cell": {"Al": 8, "O": 64, "Si": 26}, "structure": {"method": "A learned potential's quench, last relaxed in r²SCAN+rVV10 by our DFT code.", "cubic_cell_side_angstrom": 11.132, "positions_angstrom": {"Al": [[1.67, 5.22, 7.64], [5.24, 9.44, 9.53], [11.0, 10.04, 8.42], [8.7, 6.3, 2.48], [8.55, 7.99, 5.12], [10.73, 7.74, 3.53], [1.09, 1.31, 8.72], [3.83, 10.01, 5.62]], "O": [[2.4, 2.38, 1.63], [10.44, 1.19, 0.61], [10.11, 9.13, 4.51], [9.41, 6.7, 4.15], [11.13, 4.96, 7.61], [2.25, 3.6, 3.99], [9.82, 7.74, 1.97], [0.9, 7.19, 0.61], [2.71, 6.79, 8.08], [2.77, 1.04, 8.64], [3.76, 9.22, 8.63], [4.78, 9.55, 4.31], [8.77, 2.0, 2.72], [8.53, 0.07, 4.51], [5.0, 6.97, 4.04], [7.23, 8.48, 4.18], [11.0, 0.58, 5.08], [2.23, 5.68, 5.99], [4.74, 2.67, 9.13], [6.25, 4.36, 0.29], [5.17, 2.59, 1.9], [7.9, 2.54, 5.18], [3.84, 1.01, 10.98], [1.68, 5.02, 1.9], [10.72, 9.52, 0.35], [0.41, 11.13, 9.76], [3.29, 7.33, 1.5], [2.62, 4.24, 8.7], [10.51, 0.06, 2.74], [0.55, 0.23, 7.39], [1.07, 8.83, 8.16], [4.11, 1.84, 4.34], [5.45, 6.87, 0.05], [5.09, 5.23, 9.22], [6.81, 1.69, 7.4], [1.21, 7.3, 3.2], [3.73, 4.02, 11.13], [6.61, 4.16, 6.88], [4.54, 9.27, 11.09], [4.75, 0.05, 6.52], [8.31, 8.0, 6.81], [9.75, 4.55, 9.79], [1.94, 1.98, 5.98], [0.09, 2.84, 2.58], [6.78, 8.78, 9.04], [9.79, 7.21, 10.45], [7.08, 5.94, 2.79], [7.18, 10.32, 7.1], [7.61, 5.97, 9.92], [3.99, 3.59, 6.2], [3.97, 0.34, 2.3], [9.08, 5.39, 1.05], [1.67, 11.07, 0.95], [5.7, 4.5, 4.51], [4.61, 5.07, 2.25], [9.0, 3.29, 7.52], [2.2, 10.53, 5.42], [4.85, 6.06, 6.52], [3.23, 8.32, 6.34], [0.08, 2.64, 8.82], [5.67, 8.48, 2.08], [5.38, 0.14, 9.0], [6.4, 1.01, 3.5], [9.34, 9.69, 8.49]], "Si": [[2.95, 0.91, 1.18], [7.64, 2.91, 6.76], [7.86, 1.46, 3.98], [4.93, 1.44, 3.02], [6.05, 0.28, 7.39], [1.85, 6.67, 1.84], [5.63, 5.64, 3.37], [6.13, 5.64, 10.41], [7.93, 9.11, 7.93], [9.06, 5.73, 10.61], [1.6, 3.5, 2.5], [3.07, 2.78, 5.12], [1.22, 0.53, 5.92], [10.04, 10.76, 4.23], [3.98, 4.07, 9.5], [5.7, 8.43, 3.69], [0.21, 11.0, 0.24], [4.13, 1.22, 9.42], [3.38, 6.66, 6.46], [10.26, 3.86, 8.41], [4.68, 8.0, 0.91], [4.92, 3.96, 1.11], [5.3, 4.55, 6.06], [2.58, 8.44, 7.99], [10.24, 1.61, 2.17], [10.6, 7.92, 0.51]]}}, "density": {"method": "The volume that VASP's r²SCAN+rVV10 gave after the learned potential's quench.", "known_error": "It was 4% from the measured density (root mean square) in 45 oxide glasses and dense films.", "g_per_cm3": 2.37}, "thermal_conductivity": {"method": "Calculated by the harmonic theory of Allen and Feldman, in r²SCAN+rVV10 without spin, by our plane-wave PAW DFT code. That relaxed the cell's atoms again at its volume, to 0.003 eV/Å, and found its force constants by perturbation theory, at 500 eV and Γ. They were interpolated to 4×4×4 wavevectors, with the long-ranged forces of the Born charges. A mode's diffusivity sums its couplings to the others by the heat flux, and we gave that sum's delta function a Gaussian's standard deviation of 1.5 meV, which is four spacings of the lower half of the modes. The modes have Bose–Einstein statistics, and the structure is frozen at every temperature. Anharmonicity, the long free paths of sound waves, any electrons' heat and a film's interfaces are left out.", "known_error": "It usually reads low, and it failed its check on films. For about 55 bulk oxide glasses at room temperature, it gave a median 0.8 of the measured value, and 0.65 to 1.1 for eight in ten. About a quarter of those were measured as diffusivities, which we multiplied by our own heat capacities. For 19 oxide and nitride films the median was 0.8 too, but that range was 0.5 to 1.6, and it predicted the changes between one laboratory's films no better than assuming none. In–Zn and In–Ga–Zn oxides read 0.45 to 0.75, and no oxide of Hf or Zr could be checked. Other temperatures are nearly unchecked, and the cold values can be much lower still, as Si₃N₄'s was at 100 K.", "at_300_k_w_per_m_k": 0.969, "along_x_y_and_z_at_300_k_w_per_m_k": [1.18, 0.868, 0.86], "by_temperature_w_per_m_k": {"100 K": 0.478, "150 K": 0.667, "200 K": 0.799, "250 K": 0.896, "300 K": 0.969, "400 K": 1.07, "500 K": 1.13, "600 K": 1.18}}, "dielectric_response": {"method": "Perturbation theory in r²SCAN+rVV10 by our DFT code, on a shifted 2×2×2 mesh, with the ions' part from the harmonic modes at Γ. One soft mode can dominate that part in a cell.", "known_error": "These weren't themselves checked against measurements. In 356 oxide cells both constants were a median 2% above those of a method in VASP, whose static constant erred by about 25% against measured oxides. That one was 1.6 to 1.8 times too high for five of nine films with much La or Zr, and only 0.4 to 0.6 of the four highest measured constants, those of Nb₂O₅, SrTa₂O₆, LaLuO₃ and a bismuth borate.", "electronic_dielectric_constant": 2.26, "static_dielectric_constant": 4.37, "mean_born_charges_e": {"Al": 2.65, "O": -1.63, "Si": 3.2}}, "run_times": ["r²SCAN+rVV10 relaxation, perturbation theory with a field and Allen–Feldman sums in our DFT code (98 atoms): 398 s on 16 vCPUs (AMD EPYC)."]}